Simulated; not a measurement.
{"material": "amorphous Zr₅₄La₂₆Al₂₀ oxide", "family": "optical oxide films and glasses", "design": {"base": "Zr", "second": "Al", "second_percent": 20, "third": "La", "third_percent": 26, "fourth": null, "fourth_percent": 0}, "nominal_atomic_percent": {"Al": 7.22, "La": 9.39, "O": 63.9, "Zr": 19.49}, "method": "One cell of this glass, which learned potentials quenched from the melt and DFT then relaxed. One cell's values scatter about the glass's. Springs kept the hot anions from pairing. So fast a quench leaves more disorder than a real glass has, and the composition may really crystallise or unmix. VASP then calculated the cells in r²SCAN+rVV10 at one k-point, without spin. A cell counts as relaxed if no force is over 0.15 eV/Å. A learned potential proposes how the ions follow a strain or a field, and directions in which it slides are pinned. That can leave one cell's modulus a fifth too high. The moduli are Voigt's averages, an upper bound. Neighbours are counted within 1.32 times the cation's usual distance to its three nearest anions, and their means are over the cations. The mean bond length averages each kind of bond's median. The formation energy is from the elements' crystals and molecules, whose runs had their own cutoff and k-meshes, with no correction. The electrons' responses are plain r²SCAN's. The spectrum is of independent electrons on a finer mesh, with the empty bands raised by HSE06's shift. Tauc's line is fitted where α is 30,000 to 200,000 per cm, and no gap is given where it ends well below the cells' lowest transitions. The index is at 633 nm, from ε∞ in a finite field, with that spectrum's dispersion.", "check_against_measurements": {"summary": "Against measurements on dense films and bulk glasses of oxides and oxynitrides, this method's mean error, and its root-mean-square error in a change, were: density 1% low and 5% (45 cases); Young's modulus 18% low and 21% (29 cases); index 1% high and 3% (34 cases); dielectric constant κ 3% low and 37% (76 cases); Tauc gap 13% low and 23% (31 cases, and 1 with no value). Over amorphous materials of all sorts, they were 1% high and 2% for 50 bond lengths, and 1% high and 13% for 53 coordination numbers. No formation energy or thermal conductivity was compared.", "properties": {"density": {"bar": "met", "least_change_taken_as_resolved": "12%"}, "Young's modulus": {"bar": "missed, with an error in a change of 21% (23% among films), against a bar of 11% and 64% for predicting no change", "least_change_taken_as_resolved": "26%"}, "refractive index": {"bar": "missed, with an error in a change of 4.1% among films, against a bar of 3.5% and 19% for predicting no change", "least_change_taken_as_resolved": "7%"}, "dielectric constant κ": {"bar": "missed, with an error in a change of 37% (45% among films), against a bar of 15% and 90% for predicting no change", "least_change_taken_as_resolved": "57%"}, "Tauc gap": {"bar": "missed, with an error in a change of 23%, against a bar of 9% and 39% for predicting no change", "least_change_taken_as_resolved": "26%"}, "mean bond length": {"bar": "missed, with an error in a change of 2.7% among films, against a bar of 2% and 22% for predicting no change", "least_change_taken_as_resolved": "4%"}, "mean coordination number": {"bar": "missed, with an error in a change of 13% (15% among films), against a bar of 10% and 69% for predicting no change", "least_change_taken_as_resolved": "17%"}}}, "known_limit": "In the comparison with measurements, five of nine films with much La or Zr had a calculated κ of 1.6 to 1.8 times the measured one, though two of LaLuO₃ had a third too little. So a rise in κ that comes from adding either may not be real.", "atoms_in_the_cell": {"Al": 7, "La": 9, "O": 62, "Zr": 19}, "density_g_per_cm3": 5.312, "youngs_modulus_gpa": 114.538, "mean_coordination": 6.114, "mean_bond_length_angstrom": 2.189, "formation_energy_ev_per_atom": -3.626, "static_dielectric_constant": 22.473, "refractive_index": 2.054, "tauc_gap_ev": 5.322, "bulk_modulus_gpa": 103.373, "shear_modulus_gpa": 43.539, "electronic_dielectric_constant": 4.093, "hse06_gap_between_levels_at_gamma_ev": 5.131, "failures": [], "structure_from_the_learned_potential": {"cubic_cell_side_angstrom": 10.96, "positions_angstrom": {"Al": [[8.307, 2.801, 9.37], [2.746, 5.407, 2.603], [8.221, 3.935, 1.644], [0.509, 7.971, 1.369], [1.939, 7.573, 9.128], [8.124, 5.337, 7.812], [10.9, 1.573, 9.187]], "La": [[8.311, 7.887, 2.146], [5.977, 5.905, 0.094], [4.839, 4.227, 6.372], [5.052, 2.567, 2.315], [8.008, 10.959, 7.213], [0.584, 5.167, 6.944], [2.239, 0.369, 0.44], [10.379, 5.41, 10.694], [1.378, 2.389, 4.42]], "O": [[8.573, 2.711, 0.154], [1.464, 4.52, 3.423], [0.974, 7.594, 10.71], [8.336, 5.572, 0.722], [1.076, 9.245, 8.874], [10.774, 0.581, 10.711], [10.034, 8.683, 3.832], [6.436, 4.206, 1.696], [4.246, 4.66, 3.033], [4.486, 8.067, 6.871], [4.709, 4.136, 10.342], [3.017, 10.613, 6.794], [3.736, 0.574, 9.179], [1.731, 7.628, 7.183], [6.942, 8.17, 0.037], [8.714, 9.939, 9.231], [10.744, 6.406, 4.991], [6.112, 3.605, 4.468], [10.032, 9.376, 6.656], [7.44, 4.326, 6.557], [0.876, 1.227, 2.234], [6.685, 2.39, 8.789], [0.885, 0.627, 8.06], [4.189, 9.671, 1.108], [10.091, 9.05, 1.03], [8.108, 2.299, 2.714], [3.009, 0.003, 3.474], [5.776, 1.09, 0.364], [3.548, 8.262, 9.416], [8.316, 4.899, 3.367], [9.632, 0.231, 2.915], [3.655, 2.022, 5.693], [1.306, 2.966, 6.671], [4.616, 9.06, 4.416], [6.902, 6.213, 8.766], [0.622, 0.295, 5.239], [7.637, 9.695, 4.832], [2.89, 7.06, 3.267], [7.243, 10.078, 1.928], [10.675, 6.56, 1.976], [7.588, 7.129, 4.553], [6.083, 9.82, 9.22], [3.635, 3.132, 8.356], [1.516, 9.256, 2.027], [2.38, 5.202, 0.886], [9.027, 4.366, 8.949], [10.183, 3.71, 1.81], [5.7, 0.819, 3.772], [9.459, 7.478, 9.693], [9.326, 1.7, 8.491], [1.759, 5.686, 9.092], [5.651, 10.425, 6.527], [9.353, 6.36, 7.107], [10.206, 3.605, 4.854], [3.283, 2.317, 0.402], [7.53, 8.415, 7.064], [5.984, 6.997, 2.217], [2.782, 5.388, 5.995], [5.168, 6.367, 5.164], [0.953, 2.943, 9.745], [1.777, 8.895, 4.902], [8.112, 1.417, 5.359]], "Zr": [[4.334, 9.629, 8.224], [7.655, 8.111, 9.086], [7.687, 0.304, 3.612], [3.061, 7.293, 5.569], [4.991, 2.162, 9.784], [6.012, 10.029, 0.374], [9.954, 1.671, 1.5], [8.142, 3.346, 4.906], [3.4, 9.009, 2.835], [2.544, 1.652, 7.511], [6.167, 5.554, 3.533], [2.614, 4.128, 10.218], [9.291, 7.792, 5.612], [0.369, 10.165, 3.599], [10.511, 5.14, 3.462], [4.335, 0.162, 5.088], [10.386, 9.28, 10.024], [1.041, 9.721, 6.786], [6.165, 8.311, 5.576]]}}, "structure_relaxed_by_dft": {"cubic_cell_side_angstrom": 10.919, "positions_angstrom": {"Al": [[8.284, 2.788, 9.336], [2.693, 5.305, 2.607], [8.142, 3.934, 1.656], [0.673, 7.888, 1.385], [1.965, 7.52, 9.079], [8.044, 5.319, 7.784], [10.886, 1.579, 9.198]], "La": [[8.391, 7.89, 2.066], [5.866, 5.96, 0.041], [4.68, 4.214, 6.261], [5.092, 2.494, 2.37], [7.875, 0.033, 7.275], [0.496, 5.166, 6.938], [2.382, 0.312, 0.617], [10.351, 5.342, 10.684], [1.27, 2.423, 4.437]], "O": [[8.53, 2.742, 0.167], [1.362, 4.5, 3.395], [1.044, 7.551, 10.667], [8.277, 5.591, 0.758], [1.169, 9.239, 8.885], [10.788, 0.574, 10.707], [9.995, 8.697, 3.816], [6.344, 4.292, 1.687], [4.152, 4.532, 3.104], [4.4, 8.0, 6.824], [4.692, 4.2, 10.164], [2.995, 10.527, 6.751], [3.772, 0.561, 9.109], [1.666, 7.595, 7.173], [6.974, 8.136, 0.043], [8.722, 9.906, 9.312], [10.62, 6.448, 4.994], [6.073, 3.675, 4.418], [9.947, 9.381, 6.699], [7.334, 4.324, 6.545], [0.911, 1.188, 2.258], [6.683, 2.322, 8.737], [0.89, 0.632, 8.056], [4.346, 9.62, 0.877], [10.279, 9.095, 1.146], [7.983, 2.305, 2.722], [3.226, 10.908, 3.139], [5.827, 1.164, 0.366], [3.617, 8.115, 9.359], [8.243, 4.906, 3.352], [9.647, 0.305, 2.98], [3.543, 1.973, 5.563], [1.271, 2.964, 6.7], [4.504, 8.928, 4.36], [6.875, 6.19, 8.793], [0.708, 0.279, 5.179], [7.67, 9.638, 4.897], [2.791, 6.945, 3.265], [7.294, 10.047, 1.943], [10.643, 6.552, 1.961], [7.467, 7.163, 4.383], [6.135, 9.78, 9.107], [3.595, 3.097, 8.286], [1.78, 9.072, 2.045], [2.372, 5.194, 0.876], [9.005, 4.347, 8.879], [10.106, 3.683, 1.865], [5.734, 0.811, 3.891], [9.512, 7.466, 9.78], [9.304, 1.657, 8.507], [1.724, 5.654, 9.042], [5.566, 10.31, 6.436], [9.217, 6.433, 7.126], [10.115, 3.683, 4.935], [3.337, 2.339, 0.375], [7.452, 8.359, 7.051], [5.404, 7.117, 2.215], [2.673, 5.371, 5.926], [5.102, 6.33, 5.133], [0.859, 3.012, 9.789], [1.681, 8.866, 4.928], [8.105, 1.435, 5.404]], "Zr": [[4.322, 9.567, 8.192], [7.746, 8.051, 9.053], [7.712, 0.29, 3.676], [2.97, 7.289, 5.503], [4.963, 2.179, 9.728], [6.165, 10.087, 0.281], [9.937, 1.659, 1.507], [8.071, 3.351, 4.916], [3.786, 8.598, 2.55], [2.537, 1.604, 7.435], [6.074, 5.575, 3.481], [2.597, 4.116, 10.157], [9.171, 7.872, 5.58], [0.495, 10.071, 3.534], [10.402, 5.179, 3.483], [4.183, 0.075, 4.935], [10.455, 9.299, 10.06], [1.003, 9.68, 6.791], [6.078, 8.288, 5.58]]}}, "run_times": ["melt and quench on the learned potential PET-MAD-S 1.6 (with VASP's single points, to correct its pressure), 6 runs (97 atoms): 8,035 to 8,326 s each on 4 vCPUs (AMD EPYC).", "r²SCAN+rVV10 relaxation in VASP, 6 runs (97 atoms): 254 to 1,280 s each on 16 vCPUs (AMD EPYC, Intel Xeon).", "r²SCAN response to a field in VASP, 4 runs (97 atoms): 1,460 to 4,452 s each on 16 vCPUs (AMD EPYC, Intel Xeon).", "r²SCAN+rVV10 force constants in VASP, 4 runs (97 atoms): 611 to 1,697 s each on 16 vCPUs (AMD EPYC, Intel Xeon).", "r²SCAN+rVV10 elastic constants in VASP, 6 runs (97 atoms): 1,027 to 2,046 s each on 16 vCPUs (AMD EPYC, Intel Xeon).", "HSE06 levels in VASP, 4 runs (97 atoms): 192 to 453 s each on 16 vCPUs (AMD EPYC, Intel Xeon).", "r²SCAN optical spectrum in VASP, 4 runs (97 atoms): 702 to 1,482 s each on 16 vCPUs (AMD EPYC)."]}